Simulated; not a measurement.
{"formula": "C7H20Cl3CoN4O5", "space_group": "Pc", "property": "orbital make-up of the electronic states", "method": {"name": "r²SCAN+rVV10, with Löwdin's projections of the states", "program": "our DFT code", "known_error": "In our tests on 61 crystals, our DFT code and VASP agreed within 0.05 eV on a centre and 1 point on a share nine times in ten, but another choice of orbitals often changes a share by 10 to 60% of itself, and typically moves a centre by 0.1 eV, or by 0.3 for an early metal's d and 0.7 for a metal's p."}, "notes": ["Our DFT code projects the states on free atoms' orbitals, made orthogonal by Löwdin's method, and our own script averages over energy, so counts and shares are approximate.", "A shell's centre is the mean energy of the middle 80% of its filled states, over all its element's atoms, and its marks are the means around their 10% and 90% points. Its count includes its share of the bonds, so a formally empty shell has one too.", "Energies are from the valence-band top, and states are counted down to −12 eV. A shell may have gaps between its marks, so its centre is a mean and needn't be a level. Weight in a distant band can pull a mark far out, and the centre too.", "The shares of the highest filled and the lowest empty state are means over any states that are degenerate with them. Those within 0.3 eV can differ, since a flatter band nearby can outweigh that state.", "The rest of the states lies in shells that aren't named, such as most elements' outer s, or in no orbital, as between the atoms. Most metals' empty p shells aren't projected on, so their neighbours' counts and shares take in part of that weight.", "The remaining notes are on the crystal's structure and ground state.", "In a crystal of molecules, the gap in r²SCAN+rVV10 was typically 35 to 45% narrower than by G₀W₀ in our tests."], "caution": "Some of these results are doubtful; see the notes after them.", "values": {"filled_shells": {"N 2p": {"electrons_per_atom": 3.9, "centre_eV": -5.58, "lower_mark_eV": -9.1, "upper_mark_eV": -2.0}, "H 1s": {"electrons_per_atom": 0.6, "centre_eV": -5.65, "lower_mark_eV": -10.2, "upper_mark_eV": -2.4}, "Co 3d": {"electrons_per_atom": 7.4, "centre_eV": -0.94, "lower_mark_eV": -3.6, "upper_mark_eV": -0.1}, "C 2p": {"electrons_per_atom": 2.8, "centre_eV": -5.2, "lower_mark_eV": -8.6, "upper_mark_eV": -2.5}, "O 2p": {"electrons_per_atom": 4.7, "centre_eV": -3.62, "lower_mark_eV": -8.3, "upper_mark_eV": -1.1}, "Cl 3p": {"electrons_per_atom": 4.2, "centre_eV": -2.26, "lower_mark_eV": -6.5, "upper_mark_eV": -0.7}}, "shares_within_0.3_eV_of_the_valence_band_top_percent": {"Co 3d": 72, "Cl 3p": 24, "H 1s": 1, "O 2p": 1, "C 2p": 1, "N 2p": 1, "the rest": 1}, "shares_within_0.3_eV_of_the_conduction_band_bottom_percent": {"Co 3d": 59, "Cl 3p": 24, "N 2p": 8, "H 1s": 1, "C 2p": 1, "the rest": 6}, "shares_of_the_highest_filled_state_percent": {"Co 3d": 71, "Cl 3p": 26, "N 2p": 1, "H 1s": 1, "C 2p": 1, "O 2p": 1}, "shares_of_the_lowest_empty_state_percent": {"Co 3d": 60, "Cl 3p": 23, "N 2p": 7, "C 2p": 1, "H 1s": 1, "the rest": 7}}, "structure": {"cell": {"a": 6.367, "b": 11.136, "c": 10.714, "beta": 113.43}, "sites": [["N", "2a", 0, 0.0987, 0], ["N", "2a", 0.1625, 0.2885, 0.9116], ["N", "2a", 0.3628, 0.1216, 0.2624], ["N", "2a", 0.5265, 0.3116, 0.1747], ["H", "2a", 0.0477, 0.0109, 0.0201], ["H", "2a", 0.0627, 0.4601, 0.9487], ["H", "2a", 0.1293, 0.4486, 0.8029], ["H", "2a", 0.2694, 0.254, 0.8701], ["H", "2a", 0.2623, 0.1432, 0.3135], ["H", "2a", 0.3544, 0.0307, 0.249], ["H", "2a", 0.389, 0.4816, 0.182], ["H", "2a", 0.4169, 0.4379, 0.4797], ["H", "2a", 0.5077, 0.3407, 0.3621], ["H", "2a", 0.6488, 0.1372, 0.4524], ["H", "2a", 0.644, 0.2769, 0.1414], ["H", "2a", 0.6732, 0.4828, 0.1942], ["H", "2a", 0.7207, 0.4091, 0.0001], ["H", "2a", 0.7132, 0.1099, 0.3078], ["H", "2a", 0.7289, 0.0887, 0.802], ["H", "2a", 0.792, 0.3242, 0.3728], ["H", "2a", 0.807, 0.3008, 0.8529], ["H", "2a", 0.8746, 0.1157, 0.0345], ["H", "2a", 0.8912, 0.2667, 0.7183], ["H", "2a", 1.0107, 0.0638, 0.8109], ["Co", "2a", 0.26, 0.2067, 0.0883], ["C", "2a", 0.1799, 0.4204, 0.9088], ["C", "2a", 0.4202, 0.4644, 0.9907], ["C", "2a", 0.5047, 0.4407, 0.142], ["C", "2a", 0.6017, 0.1584, 0.3452], ["C", "2a", 0.6167, 0.2911, 0.3236], ["C", "2a", 0.9073, 0.1172, 0.8504], ["C", "2a", 0.927, 0.2489, 0.8249], ["O", "2a", 0.1131, 0.1584, 0.4548], ["O", "2a", 0.1289, 0.3313, 0.5875], ["O", "2a", 0.2609, 0.1444, 0.6948], ["O", "2a", 0.4706, 0.2472, 0.5876], ["O", "2a", 0.5642, 0.4108, 0.9325], ["Cl", "2a", 0.0414, 0.3258, 0.1589], ["Cl", "2a", 0.2448, 0.2213, 0.5811], ["Cl", "2a", 0.4835, 0.0825, 0.0269]], "relaxed_in": "r²SCAN+rVV10", "starting_structure": "a measured one from the Crystallography Open Database"}, "ground_state": {"method": "r²SCAN+rVV10", "program": "our DFT code", "energy_above_hull_meV_per_atom": 350, "magnetic_order": "none"}, "notes_on_the_results": {"notes": ["What a shell has below the lowest energy that is counted, as in the 2s bands of N, O and F, is left out, so its count can be short. That limit may run through a band here, so the marks and centres of H 1s may depend on it."]}, "run_times": {"this_property": ["Our DFT code, r²SCAN+rVV10 single point with density of states (80 atoms, 36 k-points, 270-point k-mesh for the density of states): 3.5 min on 16 vCPUs (AMD EPYC)."]}}